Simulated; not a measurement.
{"formula": "CsPbAs", "space_group": "R3m", "property": "spin–orbit splittings at the band edges", "method": {"name": "r²SCAN with spin–orbit coupling", "program": "dft", "known_error": "In our tests on 11 semiconductors with no atom heavier than tellurium, r²SCAN's split-off energies were typically 5% under the measured ones (in Carrier and Wei, arXiv:cond-mat/0403409), while its gaps are usually too narrow, and its spin splittings have had only one test against measurement (Sakano et al., arXiv:1205.3005)."}, "notes": ["The bands, and so the gap, were made self-consistent with spin–orbit coupling, with no atom moved.", "Coordinates of k are in the reciprocal axes of the conventional cell.", "The remaining notes are on the crystal's structure and ground state.", "The ground state's two gaps alone don't show whether spin–orbit coupling has inverted the bands.", "Without spin–orbit coupling, the gap in r²SCAN+rVV10 of a compound of Pb, Bi or Po can be far wider than the real one, as it is in PbTe and Bi₂Te₃.", "With spin–orbit coupling a gap in r²SCAN+rVV10 is usually too narrow, unless the bands are inverted, so it needn't be nearer the real one than the gap without."], "caution": "Some of these results are doubtful; see the notes after them.", "values": {"r²SCAN_gap_without_the_coupling_eV": 0.66, "r²SCAN_gap_with_the_coupling_eV": 0.41, "valence_top_at": "near k = (0.05, 0.05, 1.5)", "conduction_bottom_at": "near k = (0.01, 0.04, 1.48)", "valence_spin_splitting_meV": 140, "conduction_spin_splitting_meV": 340, "conduction_spin_splitting_coefficient_α_eV_Å": 2.2}, "structure": {"cell": {"a": 4.341, "c": 20.375}, "sites": [["Cs", "3a", 0, 0, 0], ["Pb", "3a", 0, 0, 0.4832], ["As", "3a", 0, 0, 0.2148]], "relaxed_in": "r²SCAN+rVV10", "starting_structure": "a calculated one from the Alexandria database"}, "ground_state": {"method": "r²SCAN+rVV10", "program": "dft", "energy_above_hull_meV_per_atom": 17, "magnetic_order": "none"}, "notes_on_the_results": {"notes": ["In so narrow a gap the coupling may have inverted the bands, which this calculation doesn't check.", "Without the coupling, neither edge is a threefold level that lies clear of the other bands, so no split-off energy is given.", "Spins at the valence edge: the band's two branches lie 143 meV apart. The edge lies 0.136 Å⁻¹ from the zone-boundary point k = (0, 0, 1.5), where time reversal makes them meet, and 370 meV higher than the band there. That is more than the splitting, so the edge has been moved by something else, and no linear coefficient describes it. Close to that point the band's branches part by 2αk, with α of 0.36 eV Å across [0 0 1] and next to nothing along it, which doesn't count as the edge's.", "Spins at the conduction edge: the band's two branches lie 343 meV apart. The edge lies 0.082 Å⁻¹ from the zone-boundary point k = (0, 0, 1.5), where time reversal makes them meet, and 111 meV lower than the band there. Near that point they part by 2αk, with a linear coefficient α of 2.23 eV Å across [0 0 1] and next to nothing along it. The spins circle round the point at right angles to k, in Rashba's pattern. Their component along any one axis makes up at most 50% of their squared length, with each direction of k weighted by its splitting squared. Rashba's pattern makes up 100% of the spins' squared length, with the same weights.", "The remaining notes are on the crystal's structure and ground state.", "The crystal lies 17 meV per atom above another structure of this formula, one built by analogy with a form of CsPbSb, in space group C2/m."]}, "run_times": {"this_property": ["r²SCAN single point, 2 runs (3 atoms): 10 s (108 k-points) and 17 s (392 k-points) on 4 vCPUs (Intel Xeon).", "r²SCAN single point with band energies, 4 runs (3 atoms, 196 k-points): from 5 s (bands at 11 k-points) to 11 s (bands at 151 k-points) on 4 vCPUs (Intel Xeon), summing to 32 s.", "r²SCAN+SOC single point with band energies (3 atoms, 196 k-points, with a search for the band edges over many further k-points): 6 s on 16 vCPUs (AMD EPYC).", "Together these used 5.5 vCPU-minutes."]}}